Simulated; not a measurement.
{"formula": "PbTe", "space_group": "P6_3/mmc", "property": "band gap", "method": {"name": "HSE06, without phonons or spin–orbit coupling, but for the values that name the coupling", "program": "dft", "known_error": "In our tests on 56 compounds of Tl, Pb or Bi, HSE06 without spin–orbit coupling missed the measured gap by 0.5 eV on average, and was usually too wide."}, "notes": ["The change that spin–orbit coupling makes to the gap is from HSE06 made self-consistent with it.", "The gap with the coupling is the one to compare with measurement.", "In our tests on 16 gaps under 4 eV, HSE06 with the coupling was 0.2 eV narrower than measured on average, and it can be 1 eV narrower in an ionic crystal.", "The remaining notes are on the crystal's structure and ground state.", "The ground state's two gaps alone don't show whether spin–orbit coupling has inverted the bands."], "values": {"band_gap_eV": 1.52, "gap_type": "direct", "valence_top_at": "H", "conduction_bottom_at": "H", "least_direct_gap_eV": 1.52, "band_gap_with_spin_orbit_eV": 0.4, "least_direct_gap_with_spin_orbit_eV": 0.4}, "measured": ["Measured on PbTe (phase not stated): band gap 0.29 eV (298 K, direct, at L, optical absorption).", "Measured on PbTe (phase not stated): band gap 0.31 eV (298 K, direct, at L point).", "Measured on PbTe (rock salt, Fm-3m): band gap 0.19 eV (4 K, earlier experiment).", "Measured on PbTe (rocksalt, Fm-3m): smallest direct gap 0.32 eV (300 K, direct).", "Measured on PbTe (rocksalt, Fm-3m): smallest direct gap 0.32 eV (300 K)."], "structure": {"cell": {"a": 5.467, "c": 6.524}, "sites": [["Pb", "2c", "1/3", "2/3", 0.25], ["Te", "2d", "1/3", "2/3", 0.75]], "relaxed_in": "r²SCAN+rVV10", "starting_structure": "a calculated one from the Alexandria database"}, "ground_state": {"method": "r²SCAN+rVV10", "program": "dft", "energy_above_hull_meV_per_atom": 171, "band_gap_eV": 1.28, "band_gap_with_spin_orbit_eV": 0.33, "magnetic_order": "none"}, "notes_on_the_results": {"notes": ["The remaining notes are on the crystal's structure and ground state.", "The crystal lies 171 meV per atom above another structure of this formula, a measured one (COD 9011358) in space group Fm-3m."]}, "run_times": {"this_property": ["HSE06 single point with band energies (4 atoms, 100 k-points, bands at 9 k-points): 10 s on 16 vCPUs (AMD EPYC).", "HSE06+SOC single point with band energies (4 atoms, 100 k-points, bands at 1 k-point): 42 s on 16 vCPUs (AMD EPYC).", "Together these used 14 vCPU-minutes."]}}